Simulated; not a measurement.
{"formula": "Sr2Ca5Sn3N2", "space_group": "Cmmm", "property": "relaxed structure and formation energy", "method": {"name": "r²SCAN", "program": "dft", "known_error": "On alloys and other crystals with few anions or none in our tests, it missed measured formation enthalpies by 0.05 eV per atom and volumes by 1.5% on average. Its competing phases and elements may have used any of our builds. Put on one zero, their energies agreed within 0.13 meV per atom in nine of ten, but about one magnetic run in fifty ended in another state."}, "notes": ["A learned potential took the relaxation's first steps, and DFT finished it. No distortion of lower symmetry was looked for, except any that an order of spins or orbitals brings, so the crystal may be unstable against one.", "The values with spin–orbit coupling rest on a further run, with no atom moved. All the others leave it out.", "The hull is built from a list of measured and predicted phases of these elements, in the same method. Most of those were relaxed by a learned potential and then loosely by DFT, which in a few left the potential's cell as it was.", "The states at the Fermi level are averaged over about 0.1 eV.", "A label such as Ca1 counts that element's sites, in the structure's order.", "The formation energy is relative to fcc Sr (ferromagnetic in r²SCAN, unlike the real metal; the moments lower that metal by about 8 meV per Sr atom), fcc Ca, grey Sn and N₂ molecules.", "Our list of phases has no other structure of this formula, so none was compared."], "caution": "Some of these results are doubtful; see the notes after them.", "structure": {"cell": {"a": 4.877, "b": 24.128, "c": 5.194}, "sites": [["Sr", "4i", 0, 0.4017, 0], ["Ca", "2c", 0.5, 0, 0.5], ["Ca", "4j", 0, 0.0972, 0.5], ["Ca", "4j", 0, 0.302, 0.5], ["Sn", "2a", 0, 0, 0], ["Sn", "4i", 0, 0.21, 0], ["N", "4j", 0, 0.3954, 0.5]], "relaxed_in": "r²SCAN", "before_relaxation": {"source": "a calculated one from the Open Quantum Materials Database", "space_group": "Cmmm", "cell": {"a": 4.901, "b": 24.125, "c": 5.201}, "sites": [["Sr", "4i", 0, 0.4016, 0], ["Ca", "2c", 0.5, 0, 0.5], ["Ca", "4j", 0, 0.0977, 0.5], ["Ca", "4j", 0, 0.3016, 0.5], ["Sn", "2a", 0, 0, 0], ["Sn", "4i", 0, 0.2094, 0], ["N", "4j", 0, 0.3955, 0.5]]}}, "values": {"formation_energy_eV_per_atom": -0.902, "energy_above_hull_meV_per_atom": 10, "cohesive_energy_eV_per_atom": 3.68, "band_gap_eV": 0.0, "states_at_fermi_level_per_eV_per_atom": 0.09, "unenhanced_sommerfeld_coefficient_mJ_per_K2_per_mol_of_atoms": 0.2, "density_g_per_cm3": 4.13, "volume_Å3_per_atom": 25.46, "magnetic_order": "none", "formation_energy_with_spin_orbit_eV_per_atom": -0.903, "band_gap_with_spin_orbit_eV": 0.0, "states_at_fermi_level_with_spin_orbit_per_eV_per_atom": 0.09, "dimensions_of_bonding": 3, "is_polar": false, "nearest_neighbours_Å": {"Ca–N": 2.25, "Sr–N": 2.6, "Sn–Sn": 3.11, "Sr–Sn": 3.4}, "neighbours": {"Sr": "2 N at 2.60 Å (173° apart), 4 Sn (2 at 3.40 and 2 at 3.63 Å) and 8 Ca (2 at 3.52, 2 at 3.54 and 4 at 3.56 Å)", "Ca1 and Ca2": "2 N at 2.44 to 2.52 Å (172 to 180° apart), 4 Ca at 3.38 to 3.44 Å, 4 Sr at 3.52 to 3.56 Å and 4 Sn at 3.50 to 3.76 Å", "Ca3": "1 N at 2.25 Å, 6 Sn (2 at 3.42 and 4 at 3.57 Å), 4 Ca (2 at 3.44 and 2 at 3.50 Å) and 2 Sr at 3.54 Å", "Sn1": "4 Sr at 3.40 Å and 8 Ca (4 at 3.50 and 4 at 3.56 Å) [cuboctahedron]", "Sn2": "2 Sn at 3.11 Å, 8 Ca (2 at 3.42, 4 at 3.57 and 2 at 3.76 Å) and 2 Sr at 3.63 Å", "N": "4 Ca (1 at 2.25, 2 at 2.44 and 1 at 2.52 Å) and 2 Sr at 2.60 Å [NCa₄Sr₂ octahedron, uneven bonds, angles 86 to 94°]"}, "lowest_mixture_of_other_formulas": [{"formula": "Ca7Sn3N2", "space_group": "Cmmm", "share_of_atoms": 0.714, "formation_energy_eV_per_atom": -0.953, "structure_is_from": "Alexandria"}, {"formula": "Sr7Sn3N2", "space_group": "Pmna", "share_of_atoms": 0.286, "formation_energy_eV_per_atom": -0.811, "structure_is_from": "OQMD"}], "energy_above_that_mixture_meV_per_atom": 10}, "notes_on_the_results": {"notes": ["No moments survive from a start with parallel spins.", "It has no gap, as the valence and conduction bands overlap, by at least 0.47 eV.", "With spin–orbit coupling it has no gap, as the valence and conduction bands overlap by at least 0.41 eV. Without it there is none, as they overlap by at least 0.47 eV. The two overlaps come from different k-points, so a change in them needn't all be the coupling's.", "Its bands, in r²SCAN, touch or overlap only slightly, and that functional can close a real gap."]}, "run_times": {"relaxation_and_ground_state": ["The learned potential PET-MAD, first guess at the structure, which DFT may not use (12 atoms): 9 s on 4 vCPUs (AMD EPYC).", "r²SCAN single point, 3 runs (12 atoms): from 12 s (100 k-points, light settings) to 21 s (100 k-points, spin-polarised, light settings) on 4 vCPUs (AMD EPYC), summing to 49 s.", "r²SCAN single point (12 atoms, 320 k-points): 10 s on 16 vCPUs (AMD EPYC).", "r²SCAN relaxation (12 atoms, 189 k-points, 7 steps): 16 s on 16 vCPUs (AMD EPYC).", "r²SCAN single point with band energies, 2 runs (12 atoms, 160 k-points): 15 s (bands at 150 k-points) and 21 s (bands at 431 k-points) on 16 vCPUs (AMD EPYC).", "r²SCAN single point with band energies, 2 runs (12 atoms, 160 k-points, bands at 14 k-points): 19 to 25 s each on 4 vCPUs (AMD EPYC).", "r²SCAN single point with density of states (12 atoms, 72 k-points, 576-point k-mesh for the density of states): 16 s on 16 vCPUs (AMD EPYC).", "r²SCAN+SOC single point with density of states (12 atoms, 72 k-points, 576-point k-mesh for the density of states): 23 s on 16 vCPUs (AMD EPYC).", "r²SCAN+SOC single point with band energies (12 atoms, 72 k-points, bands at 14 k-points): 20 s on 16 vCPUs (AMD EPYC).", "Together these used 39 vCPU-minutes."]}}